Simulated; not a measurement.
{"formula": "Tl3PaSn2S6", "space_group": "C2/m", "property": "refractive index and optical absorption", "method": {"name": "r²SCAN+rVV10 by independent particles, moved to HSE06's gap, without excitons, local fields, phonons or spin–orbit coupling", "program": "dft", "known_error": "In our tests on 54 crystals with direct gaps over 1.2 eV, it missed the refractive index measured below the gap by 3% on average, while Abbe numbers were about a quarter too high, and absorption near the edge was often only half the measured."}, "notes": ["If p, d or f levels of Tl and Pa form a band edge, spin–orbit coupling mixes them, which can brighten a weak or forbidden transition, though not one that parity forbids. r²SCAN+rVV10 misplaces the f levels of Pa, so the transitions from or to them are unreliable.", "The onsets share the error of HSE06's gap. In our three tests on gaps that end in an empty f level, HSE06 without spin–orbit coupling lay 0 to 1.1 eV above the measured optical gap.", "Coordinates of k are in the reciprocal axes of the conventional cell.", "The remaining notes are on the crystal's structure and ground state.", "Few compounds of Pa have been made, so a missing competing phase is likelier than usual.", "The gap in r²SCAN+rVV10 is typically 20 to 30% too narrow, by our tests.", "With spin–orbit coupling a gap in r²SCAN+rVV10 is usually too narrow, so it needn't be nearer the real one than the gap without."], "caution": "Some of these results are doubtful; see the notes after them.", "structure": {"cell": {"a": 7.205, "b": 12.347, "c": 7.585, "beta": 107.84}, "sites": [["Tl", "2a", 0, 0, 0], ["Tl", "4g", 0, 0.3284, 0], ["Pa", "2d", 0, 0.5, 0.5], ["Sn", "4h", 0, 0.1672, 0.5], ["S", "4i", 0.2635, 0, 0.7109], ["S", "8j", 0.2201, 0.3446, 0.7]], "relaxed_in": "r²SCAN+rVV10", "starting_structure": "a calculated one from the Alexandria database"}, "values": {"refractive_index_at_long_wavelengths": 3.04, "electronic_permittivity": 9.23, "refractive_index_at_589_nm": 3.6, "refractive_index_at_589_nm_by_polarisation": {"nearly perpendicular to the ab plane": 3.41, "along b": 3.69, "at 4° from a": 3.69}, "birefringence_at_long_wavelengths": 0.137, "birefringence_at_589_nm": 0.278, "abbe_number": null, "onset_of_direct_absorption_at_1_per_μm_eV": 2.09, "onset_above_band_gap_eV": 0.29, "onset_of_direct_absorption_at_10_per_μm_eV": 2.52, "direct_absorption_at_589_nm_per_μm": 1.2, "efficiency_of_an_ideal_solar_cell_0.5_μm_thick_by_direct_absorption_percent": 18.8}, "ground_state": {"method": "r²SCAN+rVV10", "program": "dft", "energy_above_hull_meV_per_atom": 0, "magnetic_order": "none"}, "notes_on_the_results": {"notes": ["Every transition is moved up by 0.51 eV, which makes the least direct gap 1.92 eV, as in HSE06. The band gap in HSE06 is 1.81 eV, and without phonons nothing is absorbed between the two.", "The transition across r²SCAN+rVV10's least direct gap, at a point near k = (0.41, 0.44, 0.22), is weak: its Kane energy 2|p|²/m is 0.02 eV, as a mean over polarisations. The first transition at that point whose mean Kane energy is 1 eV or more lies 1.36 eV higher.", "The polarisations' onsets lie close together: their spread, from where one reaches 1 per μm to where all do, is 0.04 eV.", "Up to 9 eV, the mean ε₂, smoothed by 0.1 eV, has peaks of 19 at 3.8 eV and 14 at 5.3 eV.", "Light of 589 nm lies above the direct gap, so the index there is the real part of a complex one, which we haven't tested and which can change fast with the wavelength. The mean index rises by 0.3456 from 656 to 486 nm, for an Abbe number of 7.5, which doesn't count, since the crystal absorbs at or near those wavelengths.", "Sunlight (AM1.5G) offers 19.5 mA/cm² above the band gap of 1.81 eV, of which a film 500 nm thick on a mirror, with no reflection at its front, absorbs 13.6 by direct transitions. With only the radiative loss of a perfect absorber with that gap, a film's efficiency would be 18.8%.", "Spin–orbit coupling, which is left out, narrows the least direct gap by 0.12 eV, and may move the onsets by as much."]}, "run_times": {"this_property": ["HSE06 single point with band energies (12 atoms, 63 k-points, bands at 9 k-points): 3.7 min on 16 vCPUs (AMD EPYC).", "r²SCAN+rVV10 single point with independent-particle optics (12 atoms, 60 k-points, 30-point k-mesh for the optics, 128 bands, k·p interpolation between the k-points): 2.0 min on 4 vCPUs (Intel Xeon).", "r²SCAN+rVV10 single point with independent-particle optics (12 atoms, 60 k-points, 1 k-point for the optics, 31 empty bands): 53 s on 4 vCPUs (Intel Xeon).", "Together these used 71 vCPU-minutes."]}}